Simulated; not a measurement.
{"series": "Reduction of Sn(IV) with 3 × fluoride, at a net charge of q, to Sn(II), with a proton for each electron", "what_changes": "the net charge q, by protons", "about": "These values are gathered from the members' own records, and the series may have further members that aren't given here. A pair of members is compared in the methods that have both. The methods disagree on it if two put it in opposite orders, each by more than any stated margin, and it's otherwise too close to tell if one is within that margin. Signs are counted likewise. A percentage is null where the mean size is within the margin. Agreement between methods doesn't show that they're right.", "quantities": [{"quantity": "standard potential against the hydrogen electrode, in V, with 12 outer waters", "methods_and_checks": ["Single points in def2-TZVPD and SMD water, with any CCSD(T) in a local approximation (DLPNO) and near its basis limit, on B3LYP-D4's structures and vibrations of the lowest forms that a learned potential proposed, at 25 °C. Any CCSD(T) has ωB97M-V's outer waters. All methods share their arrangements, which scatter by about 6 kJ/mol a solute, so small differences between members may be chance. Against 76 potentials that were measured, or follow from measured constants, ωB97M-V's values with 12 outer waters were 0.20 V off on average (34% of their mean size), with a mean error of +0.12. The other methods' average misses were: PBE0-D3(BJ) 0.19, r²SCAN-D4 0.31, CCSD(T) 0.08 (on 12). Between like-charged cases that differ only in the ion or the ligand, the 104 changes were off by 35% of their measured mean size, and 96% of the 83 of 0.2 V or more had the right sign. Within one oxidation state, the 46 changes were off by 14% of their measured mean size, and 100% of the 35 of 0.2 V or more had the right sign. The check of ωB97M-V, whose marks were 0.3 V, 50% and 85%, was passed."], "members": [{"member": "q = −1", "note": "[SnF₃(OH)₂(H₂O)]⁻ + 2 H⁺ + 2 e⁻ ⇌ [SnF₃]⁻ + 3 H₂O.", "ωB97M-V": 0.15, "PBE0-D3(BJ)": 0.28, "r²SCAN-D4": 0.09, "CCSD(T)": 0.09}, {"member": "q = −2", "note": "[SnF₃(OH)₃]²⁻ + 2 H⁺ + 2 e⁻ ⇌ [SnF₃(OH)]²⁻ + 2 H₂O.", "ωB97M-V": 0.01, "PBE0-D3(BJ)": 0.14, "r²SCAN-D4": -0.02, "CCSD(T)": -0.07}], "agreement": {"margin": 0.05, "all methods": {"on_each_member's_sign": {"agree": 1, "disagree": 1}, "on_each_pair's_order": {"agree": 1, "disagree": 0}}, "PBE0-D3(BJ) against ωB97M-V": {"on_each_member's_sign": {"agree": 1, "disagree": 0, "too_close_to_tell": 1}, "on_each_pair's_order": {"agree": 1, "disagree": 0}, "mean_difference": 0.13, "mean_absolute_difference_as_percent_of_the_mean_size": 162.5, "mean_absolute_difference_in_changes_between_members_as_percent_of_their_mean_size": 0.0}, "r²SCAN-D4 against ωB97M-V": {"on_each_member's_sign": {"agree": 1, "disagree": 0, "too_close_to_tell": 1}, "on_each_pair's_order": {"agree": 1, "disagree": 0}, "mean_difference": -0.045, "mean_absolute_difference_as_percent_of_the_mean_size": 56.2, "mean_absolute_difference_in_changes_between_members_as_percent_of_their_mean_size": 21.4}, "CCSD(T) against ωB97M-V": {"on_each_member's_sign": {"agree": 1, "disagree": 0, "too_close_to_tell": 1}, "on_each_pair's_order": {"agree": 1, "disagree": 0}, "mean_difference": -0.07, "mean_absolute_difference_as_percent_of_the_mean_size": 87.5, "mean_absolute_difference_in_changes_between_members_as_percent_of_their_mean_size": 14.3}}}, {"quantity": "standard potential against the hydrogen electrode, in V, with no outer waters", "methods_and_checks": ["Single points in def2-TZVPD and SMD water, with any CCSD(T) in a local approximation (DLPNO) and near its basis limit, on B3LYP-D4's structures and vibrations of the lowest forms that a learned potential proposed, at 25 °C. Each species' form was chosen by ωB97M-V, allowing for outer waters, and so needn't be its lowest without them, or in another method. Against 76 potentials that were measured, or follow from measured constants, ωB97M-V's values with no outer waters were 0.47 V off on average (83% of their mean size), with a mean error of +0.43. The other methods' average misses were: PBE0-D3(BJ) 0.36, r²SCAN-D4 0.27, LC-ωPBE-D3(BJ) 0.44, CCSD(T) 0.29 (on 12). Between like-charged cases that differ only in the ion or the ligand, the 104 changes were off by 29% of their measured mean size, and 99% of the 83 of 0.2 V or more had the right sign. Within one oxidation state, the 46 changes were off by 18% of their measured mean size, and 100% of the 35 of 0.2 V or more had the right sign. The check of ωB97M-V, whose marks were 0.3 V, 50% and 85%, was missed."], "members": [{"member": "q = −1", "note": "[SnF₃(OH)₂(H₂O)]⁻ + 2 H⁺ + 2 e⁻ ⇌ [SnF₃]⁻ + 3 H₂O.", "ωB97M-V": 0.34, "PBE0-D3(BJ)": 0.41, "r²SCAN-D4": 0.22, "LC-ωPBE-D3(BJ)": 0.28, "CCSD(T)": 0.29}, {"member": "q = −2", "note": "[SnF₃(OH)₃]²⁻ + 2 H⁺ + 2 e⁻ ⇌ [SnF₃(OH)]²⁻ + 2 H₂O.", "ωB97M-V": -0.08, "PBE0-D3(BJ)": -0.01, "r²SCAN-D4": -0.17, "LC-ωPBE-D3(BJ)": -0.15, "CCSD(T)": -0.16}], "agreement": {"margin": 0.05, "all methods": {"on_each_member's_sign": {"agree": 1, "disagree": 0, "too_close_to_tell": 1}, "on_each_pair's_order": {"agree": 1, "disagree": 0}}, "PBE0-D3(BJ) against ωB97M-V": {"on_each_member's_sign": {"agree": 1, "disagree": 0, "too_close_to_tell": 1}, "on_each_pair's_order": {"agree": 1, "disagree": 0}, "mean_difference": 0.07, "mean_absolute_difference_as_percent_of_the_mean_size": 33.3, "mean_absolute_difference_in_changes_between_members_as_percent_of_their_mean_size": 0.0}, "r²SCAN-D4 against ωB97M-V": {"on_each_member's_sign": {"agree": 2, "disagree": 0}, "on_each_pair's_order": {"agree": 1, "disagree": 0}, "mean_difference": -0.105, "mean_absolute_difference_as_percent_of_the_mean_size": 50.0, "mean_absolute_difference_in_changes_between_members_as_percent_of_their_mean_size": 7.1}, "LC-ωPBE-D3(BJ) against ωB97M-V": {"on_each_member's_sign": {"agree": 2, "disagree": 0}, "on_each_pair's_order": {"agree": 1, "disagree": 0}, "mean_difference": -0.065, "mean_absolute_difference_as_percent_of_the_mean_size": 31.0, "mean_absolute_difference_in_changes_between_members_as_percent_of_their_mean_size": 2.4}, "CCSD(T) against ωB97M-V": {"on_each_member's_sign": {"agree": 2, "disagree": 0}, "on_each_pair's_order": {"agree": 1, "disagree": 0}, "mean_difference": -0.065, "mean_absolute_difference_as_percent_of_the_mean_size": 31.0, "mean_absolute_difference_in_changes_between_members_as_percent_of_their_mean_size": 7.1}}}]}